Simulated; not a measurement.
{"material": "Pm-3m TbMg(111) on P3₁21 IrGe₄(0001)", "family": "joints between two conductors", "design": {"substrate": "IrGe4", "film": "TbMg", "fit": 1}, "method": "One abrupt interface between two stoichiometric slabs in vacuum, at 0 K, with the film strained to the substrate. Indices are on the axes of each space group's standard setting. Each crystal was relaxed beforehand in r²SCAN+rVV10 in VASP. The learned potential PET-MAD ranked its faces and endings, and with D3 chose the arrangement, and but for magnetic metals and some other magnets set the film's thinning and inner displacements and each slab's far face, which DFT holds as they are. r²SCAN+rVV10 in our DFT code (PAW, 480 eV, dipole correction) relaxed up to 6 Å on each side of the interface, and the same atoms of each slab alone, for up to three pairs of endings. The values are those of the pair with the highest work of separation less the cost of its two cuts, which is the potential's less what the bare slabs gain in DFT.", "check_against_measurements": {"summary": "The works were compared with published values for 30 pairs. The 6 pairs of solid elements, whose values rest on estimated surface energies, were 0.27 J/m² off (root mean square), but the 24 of a metal on a carbide, nitride or boride, mostly measured as liquid drops and then raised by 28% (the median by which the solid metals' calculated surface energies exceed their liquids' measured surface tensions), were 1.3 J/m² too high on average, and their differences hardly beat predicting none (1.15 against 1.26 J/m²). The work functions of 41 faces, nearly all of elements, were 0.31 eV off, and 0.11 eV too low on average. Works between other compounds, and the distance, are unchecked. About a fifth of the library was added after this comparison: most of its magnets, ordered alloys and semimetals, every crystal of over 24 atoms, and those with Pr, Nd or a noble gas.", "properties": {"work of separation": {"bar": "missed, with an error in a change of 1.18 J/m², against a bar of 0.45 and 1.44 for predicting no change", "least_change_taken_as_resolved": "1.45 J/m²"}, "contact potential": {"bar": "missed, with an error in a change of 0.41 eV, against a bar of 0.30 and 0.82 for predicting no change", "least_change_taken_as_resolved": "0.45 eV"}}}, "known_limit": "Where our DFT code holds a lanthanide's 4f shell in the core, it uses pslibrary's PAW files with an added f projector. That projector was set by agreement with VASP, so a repeat in VASP isn't wholly independent.", "warnings": ["The 4f electrons of Tb are held in the core, as for a trivalent atom, by pslibrary's PAW files with an added f projector that was set by agreement with VASP.", "Nothing tests how far the two crystals would react in time, or whether this interface could be grown. Other faces, endings or oxygen contents can give very different values."], "caution": "Some of these results are doubtful; see the notes after them.", "substrate": {"formula": "IrGe4", "space_group": "P3_121", "lattice_lengths_A": [6.206, 6.206, 7.779], "face": "(0001)", "cells_in_the_ending": 1, "outer_planes_before_relaxing": "Ge₂, Ge at 0.9 Å, Ir at 1.3 Å, Ge at 1.7 Å", "on_the_relaxed_bare_face": "each element's outermost atom lies at a depth of 0.0 Å for Ge and 1.4 Å for Ir", "bare_work_function_eV": 4.57}, "film": {"formula": "TbMg", "space_group": "Pm-3m", "lattice_lengths_A": [3.788, 3.788, 3.788], "face": "(111)", "cells_in_the_ending": 1, "outer_planes_before_relaxing": "Tb, Mg at 1.1 Å, Tb at 2.2 Å", "on_the_relaxed_bare_face": "each element's outermost atom lies at a depth of 0.0 Å for Tb and 1.0 Å for Mg", "note": "The lattice lengths are the unstrained crystal's, and the bare levels the strained film's.", "bare_work_function_eV": 2.77}, "fit": "4 cells of TbMg(111) on 3 of IrGe₄(0001), with [1-10] along [1-100], in 100.1 Å² and 123 atoms; the film is strained by +0.3% and +0.3% in the plane and +0.1% along its normal", "values": {"work_of_separation_J_per_m2": 3.52, "shortest_distance_across_A": 2.63, "contact_potential_eV": -1.8}, "standard_errors": {"work_of_separation_J_per_m2": 0.05, "contact_potential_eV": 0.01}, "definitions": {"work_of_separation_J_per_m2": "The energy to part the interface into two relaxed slabs, with the film still strained.", "shortest_distance_across_A": "The shortest distance between an atom of the substrate and one of the film.", "contact_potential_eV": "The film's work function less the substrate's, on the bare faces that join.", "standard_errors": "Rough allowances for tied endings, a field in a slab, charge in r²SCAN's bands or a semimetal's gap on the k-mesh. They aren't statistical, and leave out the method's own error."}, "search": ["the learned potential PET-MAD, with D3's dispersion, relaxed 96 placings of 6 pairs of endings, and has a work of separation of 3.36 J/m² for this one", "IrGe₄ ends, before relaxing and in one cell of its face, in Ge₂, Ge at 0.9 Å, Ir at 1.3 Å, Ge at 1.7 Å", "TbMg ends, before relaxing and in one cell of its face, in Tb, Mg at 1.1 Å, Tb at 2.2 Å", "the potential has no spin, and was given Y in place of Tb"], "other_endings": ["in the same DFT with IrGe₄ ending in Ge, Ge at 0.9 Å, Ir at 1.3 Å, Ge at 1.7 Å (the cut goes through a plane of Ge₂, and leaves it partly filled, with Ge), which ranks 0.06 J/m² behind: contact potential −1.81 eV and work of separation 3.41 J/m², with a bare work function of 4.58 eV for IrGe₄ and Tb–Ge nearest across (its joined cell's furthest atom, of Ge, moved 2.61 Å; less sure, for a rearranged joined cell)", "in the same DFT with IrGe₄ ending in Ge, Ir at 0.4 Å, Ge at 0.8 Å, Ge₂ at 1.7 Å, which ranks 0.32 J/m² behind: contact potential −1.90 eV and work of separation 3.21 J/m², with a bare work function of 4.66 eV for IrGe₄ and Mg–Ge nearest across (its joined cell's furthest atom, of Ge, moved 2.61 Å; less sure, for a rearranged joined cell, a rearranged bare slab and the start of a reaction or of mixing)", "another pair of endings ties with the first, in this ranking or in the potential's alone, so its values could have come first"], "bonding": "shortest distance across 2.63 Å (Mg–Ge, the film's atom first); contacts within 1.17 times their covalent radii and 0.7 Å of both atoms' shortest: Mg–Ge 11.0 per nm² at 2.63–2.99 Å, Tb–Ge 37.0 per nm² at 2.71–3.58 Å, Tb–Ir 5.0 per nm² at 2.94–3.39 Å, Mg–Ir 1.0 per nm² at 3.28 Å", "structure": {"cell_A": [[0.0, 10.749, 0.0], [-9.309, -5.375, 0.0], [0.0, 0.0, 38.4]], "symbols": "Ge Ir Ge Ge Ge Ge Ir Ge Ge Ge Ge Ir Ge Ge Ge Ge Ir Ge Ge Ge Ge Ir Ge Ge Ge Ge Ir Ge Ge Ge Ge Ir Ge Ge Ge Ge Ir Ge Ge Ge Ge Ir Ge Ge Ge Ge Ir Ge Ge Ge Ge Ir Ge Ge Ge Ge Ir Ge Ge Ge Ge Ir Ge Ge Ge Ge Ir Ge Ge Ge Ge Ir Ge Ge Ge Mg Tb Mg Tb Mg Tb Mg Tb Mg Tb Mg Tb Mg Tb Mg Tb Mg Tb Mg Tb Mg Tb Mg Tb Mg Tb Mg Tb Mg Tb Mg Tb Mg Tb Mg Tb Mg Tb Mg Tb Mg Tb Mg Tb Mg Tb Mg Tb", "substrate_atoms": 75, "positions_from_the_learned_potential_A": [[-6.87, 4.07, 6.74], [-1.0, 1.74, 7.31], [-3.1, 2.88, 7.58], [-8.74, 5.41, 8.04], [-5.45, 5.35, 8.4], [-6.34, 2.63, 9.34], [-4.08, 3.67, 9.71], [-3.96, 1.13, 10.0], [-0.21, 0.41, 10.88], [-1.93, 3.32, 10.98], [-5.28, 3.97, 11.87], [-7.34, 5.37, 12.26], [-2.17, 1.41, 12.65], [-3.34, 4.97, 13.56], [-5.01, 2.07, 13.56], [-7.0, 4.14, 14.42], [-0.97, 1.72, 14.79], [-3.34, 2.52, 15.53], [-8.66, 5.3, 16.18], [-5.47, 5.29, 16.01], [-6.1, 2.34, 17.18], [-4.08, 3.81, 17.5], [-5.83, 1.19, 19.43], [-0.05, 0.24, 18.75], [-2.57, 3.63, 19.47], [-0.66, 4.07, 6.74], [-4.11, 7.11, 7.31], [-6.2, -2.5, 7.58], [-2.53, 5.41, 8.04], [-8.55, -0.02, 8.4], [-0.14, 2.63, 9.34], [-7.18, -1.7, 9.71], [-7.06, 6.51, 10.0], [-3.32, 5.78, 10.88], [-5.03, -2.05, 10.98], [-8.38, -1.41, 11.87], [-1.14, 5.37, 12.26], [-5.28, 6.78, 12.65], [-6.44, -0.41, 13.56], [-8.12, -3.31, 13.56], [-0.93, 4.2, 14.51], [-4.08, 7.07, 14.79], [-6.42, -2.82, 15.38], [-2.59, 5.37, 16.36], [-8.62, 0.0, 16.11], [-9.25, -3.07, 16.97], [-7.26, -1.68, 17.38], [-6.47, -3.4, 19.05], [-6.22, 4.82, 18.56], [-4.82, -1.62, 18.33], [-3.77, -1.3, 6.74], [-7.21, 1.74, 7.31], [-9.3, 2.88, 7.58], [-5.63, 0.03, 8.04], [-2.35, -0.02, 8.4], [-3.24, 8.0, 9.34], [-0.97, 9.05, 9.71], [-0.85, 6.51, 10.0], [-6.42, 0.41, 10.88], [-8.13, 3.32, 10.98], [-2.17, 9.34, 11.87], [-4.24, -0.0, 12.26], [-8.38, 1.41, 12.65], [-0.23, 10.34, 13.56], [-1.91, 7.44, 13.56], [-3.99, -1.23, 14.4], [-7.21, 1.71, 14.85], [-0.15, 8.12, 15.28], [-5.69, -0.07, 16.19], [-2.38, -0.07, 15.84], [-3.14, 7.95, 16.9], [-1.05, 9.17, 17.35], [-0.79, 6.64, 17.87], [-7.9, -0.07, 19.26], [-2.11, 9.0, 19.62], [-7.03, 0.61, 31.66], [-5.47, -2.07, 30.63], [-8.57, -2.07, 29.86], [-7.02, 0.61, 28.62], [-5.47, -2.07, 27.45], [-8.58, -2.07, 26.44], [-7.03, 0.61, 25.34], [-5.47, -2.07, 24.25], [-8.47, -2.14, 23.08], [-7.11, 0.74, 22.05], [-5.44, -1.85, 21.05], [-9.1, -2.52, 19.81], [-7.03, 5.99, 31.66], [-5.47, 3.3, 30.63], [-8.57, 3.3, 29.86], [-7.02, 5.99, 28.62], [-5.47, 3.3, 27.45], [-8.58, 3.3, 26.44], [-7.03, 5.99, 25.34], [-5.49, 3.28, 24.19], [-8.61, 3.4, 23.07], [-7.06, 5.88, 21.53], [-5.08, 3.39, 20.73], [-8.33, 2.97, 19.48], [-2.37, 3.3, 31.66], [-0.82, 0.61, 30.63], [-3.92, 0.61, 29.86], [-2.37, 3.3, 28.62], [-0.82, 0.61, 27.45], [-3.92, 0.61, 26.44], [-2.37, 3.3, 25.34], [-0.81, 0.64, 24.28], [-3.9, 0.53, 22.96], [-2.31, 3.32, 22.23], [-1.11, 0.29, 21.23], [-3.11, 0.96, 18.45], [-2.37, 8.68, 31.66], [-0.82, 5.99, 30.63], [-3.92, 5.99, 29.86], [-2.37, 8.68, 28.62], [-0.82, 5.99, 27.45], [-3.92, 5.99, 26.44], [-2.37, 8.68, 25.34], [-0.81, 5.95, 24.23], [-4.08, 5.92, 22.99], [-2.37, 8.42, 22.27], [-0.85, 5.85, 20.79], [-3.7, 6.28, 19.36]], "relaxed_positions_A": [[-6.87, 4.07, 6.74], [-1.0, 1.74, 7.31], [-3.1, 2.88, 7.58], [-8.74, 5.41, 8.04], [-5.45, 5.35, 8.4], [-6.34, 2.63, 9.34], [-4.08, 3.67, 9.71], [-3.96, 1.13, 10.0], [-0.21, 0.41, 10.88], [-1.93, 3.32, 10.98], [-5.28, 3.97, 11.87], [-7.34, 5.37, 12.26], [-2.17, 1.41, 12.65], [-3.34, 4.97, 13.56], [-5.01, 2.07, 13.56], [-7.04, 4.1, 14.42], [-1.02, 1.82, 14.8], [-3.28, 2.8, 15.27], [-8.1, 5.0, 16.76], [-5.31, 5.2, 15.81], [-6.04, 2.17, 17.2], [-4.13, 3.79, 17.43], [-4.43, 0.15, 20.36], [-0.1, 0.32, 18.9], [-2.59, 3.53, 19.39], [-0.66, 4.07, 6.74], [-4.11, 7.11, 7.31], [-6.2, -2.5, 7.58], [-2.53, 5.41, 8.04], [-8.55, -0.02, 8.4], [-0.14, 2.63, 9.34], [-7.18, -1.7, 9.71], [-7.06, 6.51, 10.0], [-3.32, 5.78, 10.88], [-5.03, -2.05, 10.98], [-8.38, -1.41, 11.87], [-1.14, 5.37, 12.26], [-5.28, 6.78, 12.65], [-6.44, -0.41, 13.56], [-8.12, -3.31, 13.56], [-0.87, 4.27, 14.56], [-4.07, 7.1, 14.86], [-6.37, -2.65, 15.25], [-2.56, 5.46, 16.38], [-8.51, -0.02, 16.12], [-8.95, -3.32, 16.83], [-7.14, -1.64, 17.38], [-6.54, -3.49, 18.97], [-6.19, 4.82, 18.47], [-4.82, -1.66, 18.49], [-3.77, -1.3, 6.74], [-7.21, 1.74, 7.31], [-9.3, 2.88, 7.58], [-5.63, 0.03, 8.04], [-2.35, -0.02, 8.4], [-3.24, 8.0, 9.34], [-0.97, 9.05, 9.71], [-0.85, 6.51, 10.0], [-6.42, 0.41, 10.88], [-8.13, 3.32, 10.98], [-2.17, 9.34, 11.87], [-4.24, 0.0, 12.26], [-8.38, 1.41, 12.65], [-0.23, 10.34, 13.56], [-1.91, 7.44, 13.56], [-3.9, -1.16, 14.45], [-7.17, 1.66, 14.85], [-0.12, 8.06, 15.27], [-5.53, -0.03, 16.21], [-1.86, -0.32, 15.55], [-3.14, 8.07, 17.01], [-0.92, 9.14, 17.37], [-0.79, 6.57, 17.91], [-7.17, 0.19, 19.13], [-1.81, 8.6, 19.6], [-7.18, 0.62, 31.6], [-5.63, -2.07, 30.56], [-8.73, -2.07, 29.8], [-7.18, 0.62, 28.56], [-5.62, -2.07, 27.39], [-8.73, -2.07, 26.37], [-7.18, 0.62, 25.28], [-5.64, -2.07, 24.33], [-8.57, -2.11, 22.99], [-7.02, 0.65, 21.99], [-5.81, -2.17, 21.16], [-9.07, -2.18, 19.63], [-7.18, 5.99, 31.6], [-5.63, 3.3, 30.56], [-8.73, 3.31, 29.8], [-7.18, 5.99, 28.56], [-5.62, 3.31, 27.39], [-8.73, 3.31, 26.37], [-7.18, 5.99, 25.28], [-5.71, 3.34, 24.05], [-8.83, 3.26, 22.92], [-7.35, 5.79, 21.38], [-5.07, 3.05, 20.49], [-8.18, 2.95, 19.31], [-2.52, 3.31, 31.6], [-0.97, 0.62, 30.56], [-4.07, 0.62, 29.8], [-2.52, 3.31, 28.56], [-0.97, 0.62, 27.39], [-4.07, 0.62, 26.37], [-2.52, 3.31, 25.28], [-0.89, 0.64, 24.19], [-3.97, 0.71, 23.15], [-2.4, 3.56, 22.18], [-1.58, 0.65, 21.05], [-2.91, 1.08, 17.89], [-2.52, 8.68, 31.6], [-0.97, 5.99, 30.56], [-4.07, 5.99, 29.8], [-2.52, 8.68, 28.56], [-0.97, 5.99, 27.39], [-4.07, 5.99, 26.37], [-2.52, 8.68, 25.28], [-0.95, 5.99, 24.17], [-4.27, 6.05, 22.96], [-2.69, 8.66, 22.17], [-0.84, 6.13, 20.86], [-3.76, 6.18, 19.4]], "largest_force_eV_per_A": 0.055}, "notes_on_the_results": {"warnings": ["The joined cell has rearranged, moving an atom of Ge in IrGe₄ by 3.1 Å and an atom of Tb in TbMg by 2.3 Å, and another search could end elsewhere.", "The crystals have begun to react or mix, and the values include that. These atoms have lost at least half of their shortest bonds to their own crystal, and are bonded to the other: 2 Ge of IrGe₄ (from Ge to Mg) and 1 Tb of TbMg (from Mg to Ge).", "Alone, the slab of IrGe₄ has rearranged, moving an atom of Ge by 2.8 Å, much as in the joined cell. Its bare levels are that slab's, and the work is measured against it."]}, "run_times": ["structure search with the learned potential PET-MAD and D3 (123 atoms): 393 s on 16 vCPUs (AMD EPYC).", "r²SCAN+rVV10 relaxation of a slab in our DFT code, 7 runs (48 to 123 atoms): 61 to 888 s each on 16 vCPUs (Intel Xeon).", "r²SCAN+rVV10 single point of a slab in our DFT code (123 atoms): 446 s on 60 vCPUs (Intel Xeon).", "r²SCAN+rVV10 single point of a slab in our DFT code, 6 runs (48 to 123 atoms): 78 to 767 s each on 16 vCPUs (Intel Xeon)."]}